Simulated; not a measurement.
{"formula": "YTaON2", "space_group": "P1", "property": "band gap", "method": {"name": "HSE06, without phonons or spin–orbit coupling, but for the values that name the coupling", "program": "dft", "known_error": "In our tests on 25 oxides of early transition metals to which it gave 2 to 4 eV, HSE06 missed the measured gap, mostly an edge of absorption, by 0.4 eV on average, and was usually too wide."}, "notes": ["The change that spin–orbit coupling makes to the gap is from HSE06 made self-consistent with it.", "Coordinates of k are in the reciprocal axes of the conventional cell."], "values": {"band_gap_eV": 2.9, "gap_type": "indirect", "valence_top_at": "zone-boundary point k = (0, 0, 0.5)", "conduction_bottom_at": "Γ", "least_direct_gap_eV": 2.94, "least_direct_gap_at": "Γ", "band_gap_with_spin_orbit_eV": 2.86, "least_direct_gap_with_spin_orbit_eV": 2.9}, "measured": ["Measured on YTaN2O (alloy, Pnma): band gap 2.1 eV (diffuse reflectance)."], "structure": {"cell": {"a": 5.502, "b": 9.723, "c": 9.725, "alpha": 71.82, "beta": 90, "gamma": 90.01}, "sites": [["Y", "1a", 0, 0, 0], ["Y", "1a", 0.0026, 0.4986, 0.5035], ["Y", "1a", 0.4644, 0.2557, 0.7421], ["Y", "1a", 0.4731, 0.7609, 0.2452], ["Y", "1a", 0.4958, 0.0633, 0.437], ["Y", "1a", 0.506, 0.5645, 0.9366], ["Y", "1a", 0.9655, 0.3075, 0.1937], ["Y", "1a", 0.9724, 0.8047, 0.6988], ["Ta", "1a", 0.004, 0.4157, 0.8454], ["Ta", "1a", 0.0049, 0.6509, 0.0967], ["Ta", "1a", 0.4647, 0.1511, 0.0895], ["Ta", "1a", 0.4957, 0.4221, 0.334], ["Ta", "1a", 0.5031, 0.6578, 0.5873], ["Ta", "1a", 0.5025, 0.9076, 0.8532], ["Ta", "1a", 0.9617, 0.1513, 0.5873], ["Ta", "1a", 0.9949, 0.8968, 0.3596], ["O", "1a", 0.1743, 0.0446, 0.774], ["O", "1a", 0.2683, 0.2867, 0.5303], ["O", "1a", 0.3648, 0.2646, 0.2446], ["O", "1a", 0.3684, 0.7667, 0.7415], ["O", "1a", 0.6758, 0.3366, 0.9852], ["O", "1a", 0.7688, 0.093, 0.2254], ["O", "1a", 0.8665, 0.3007, 0.7064], ["O", "1a", 0.8666, 0.8097, 0.2005], ["N", "1a", 0.082, 0.0162, 0.4899], ["N", "1a", 0.0848, 0.5175, 0.9878], ["N", "1a", 0.1742, 0.536, 0.2758], ["N", "1a", 0.1738, 0.73, 0.4682], ["N", "1a", 0.1768, 0.2312, 0.9699], ["N", "1a", 0.2716, 0.7918, 0.0202], ["N", "1a", 0.2745, 0.9855, 0.2174], ["N", "1a", 0.2759, 0.4814, 0.7196], ["N", "1a", 0.5826, 0.5486, 0.4547], ["N", "1a", 0.5841, 0.0535, 0.9542], ["N", "1a", 0.6732, 0.838, 0.4714], ["N", "1a", 0.6737, 0.0322, 0.6683], ["N", "1a", 0.6754, 0.5311, 0.1677], ["N", "1a", 0.7739, 0.279, 0.4213], ["N", "1a", 0.773, 0.5824, 0.7276], ["N", "1a", 0.7748, 0.7826, 0.9206]], "relaxed_in": "r²SCAN", "starting_structure": "a calculated one from the Open Quantum Materials Database"}, "ground_state": {"method": "r²SCAN", "program": "dft", "energy_above_hull_meV_per_atom": 3, "band_gap_eV": 2.2, "band_gap_with_spin_orbit_eV": 2.15, "magnetic_order": "none"}, "run_times": {"this_property": ["HSE06 single point with band energies (40 atoms, 16 k-points, bands at 1 k-point): 35 s on 32 vCPUs (AMD EPYC).", "HSE06 single point with band energies (40 atoms, 12 k-points, bands at 2 k-points): 41 s on 16 vCPUs (AMD EPYC).", "HSE06+SOC single point with band energies (40 atoms, 12 k-points, bands at 2 k-points): 5.3 min on 32 vCPUs (AMD EPYC).", "Together these used 3.3 vCPU-hours."]}}